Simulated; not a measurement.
{"title": "A matched pair for the selective deposition of Ru: RuO₄, with BuSH as the inhibitor, on Ru(0001) and on SiOCH", "precursor": "RuO₄ [ruthenium tetroxide]", "inhibitor": "BuSH [butanethiol]", "co-reactant": "H₂ [hydrogen]", "series": ["Selective deposition: each precursor, after BuSH [butanethiol], on two surfaces. The first is bare Ru(0001), and the second is methylated amorphous SiO₂ (a model of SiOCH), with 2.8 Si–CH₃ and 1.4 OH per nm²", "Selective deposition: RuO₄ [ruthenium tetroxide], after each inhibitor, on two surfaces. The first is bare Ru(0001), and the second is methylated amorphous SiO₂ (a model of SiOCH), with 2.8 Si–CH₃ and 1.4 OH per nm²"], "method": "Plane-wave PAW DFT, on periodic slabs. Learned potentials quenched any glass and proposed the poses and paths, and r²SCAN+rVV10 refined the lowest, so it gives the structures, bond lengths and charges. The other functionals' energies are single points on those structures, with hybrids only where the slab has a gap. A lower pose or path may exist, and only a few sorts of first reaction were searched. On a layer those were up to three sorts at what is left of the surface, and one attack on the inhibitor.", "known_errors": "Such calculations failed our test of whether they predict a measured selectivity. A kinetic rule, which we fixed beforehand, turned their energies into a call of growth on one surface, on the other, or with no selectivity. It was right for 22 of 50 published cases (44%), where always saying “no selectivity” is right for 25. Of the 25 selective cases it got 6 and had 3 backwards, and it called 9 of the other 25 selective. Where all the functionals agreed it was right for 19 of 38. On 24 further cases it got 11, as does that same guess. This tests the slabs, the energies and that rule together, and says nothing of any one energy's accuracy. The simpler comparisons of rates that are given here weren't tested themselves, and neither they nor the methods' agreement should be read as a forecast of whether or where a film grows. Each surface is one small, ideal patch, which is taken to stay as it is. A rate is that of the most reactive site that was found, however scarce, so a face with few such sites can seem as reactive as one with many. Steps, grain boundaries, dirt, later reactions, the precursor's decomposition in the gas and the growth of nuclei are left out, so a ratio of first steps' rates isn't a film's selectivity. This method's transition states missed our check against measurements: r²SCAN+rVV10 put 18 of 19, mostly of small molecules on silicon and metals, lower against the gas than experiments do, and was off by 0.38 eV on average (76% of their mean size, or 3.7 decades in a rate at 250 °C), and rev-vdW-DF2 by 0.30 eV (59%). A second check judged r²SCAN+rVV10's mean errors by pass marks that we fixed beforehand. Its measurements are mostly of small molecules, and its desorptions mostly of weakly bound ones, near 200 K. The 55 free-energy barriers to desorption from metals were 22% off, mostly too high, which passes, but is no better than guessing one value for all (rev-vdW-DF2 was 30% off, mostly too low, and misses). Without Au and Ag r²SCAN+rVV10's error is 32%, which would miss. The 31 on bare oxides and graphite were 18% off, which passes (rev-vdW-DF2 was 29% off, and misses). The 20 prefactors of desorption were 1.5 decades off, mostly too high, which only just passes, but is no better than guessing one value for all. The 16 free-energy barriers to a first reaction on metals were 26% off, mostly too low, which misses (rev-vdW-DF2 was 26% off, mostly too low, and misses). The 14 free-energy barriers to a layer's decomposition on metals were 51% off, mostly too high, which misses, and is no better than guessing one value for all (rev-vdW-DF2 was 50% off, and misses). The worst was four times too high, in a perfect layer that left its fragments no free site, and 3 more layers gave no value. The 10 chances that a precursor reacts at a collision were 4.2 decades off, too high in 8, which misses, and is no better than guessing one value for all (rev-vdW-DF2 was 4.0 decades off, too high in 8, and misses). About half of those references are our estimates from the dose that saturates a face, whereas the calculation is for its best site. The 12 chances that H₂ or CH₄ reacts at a collision with a metal were 1.6 decades off, too high in 12, which passes (rev-vdW-DF2 was 1.0 decades off, too high in 10, and passes). The 43 full layers' densities were 27% off, which misses. On metals the outcome was right for 42 of 43 molecules that react on heating, and 18 of 27 that leave whole, which misses. Another 5 of its slowest cases hadn't ended. No rate was checked for a precursor of Mo, Ru or Hf, on a native oxide, or for any precursor on a layer. The SiOCH slab may not be in its lowest form. ", "definitions": "Energies are electronic ones, in eV, with no zero-point term. A binding energy, a top and a reaction energy count from the surface and the molecule apart, and are negative where they lie lower. A reaction's top is its highest saddle, or what stands in for one, and its products may lie higher still. Its barrier is that top above the whole molecule's bound state, as it's given. No barrier was searched between that state and the gas or a path's start, so the desorption barrier is taken as the binding's size. A reaction's values are those of the site where its path was followed, and its product may lie lower at another. A table of the fastest reaction's rates takes each method's own fastest at each temperature. But on a layer each reaction's way in from the gas was followed too, and gives the top where it's the harder step. A layer's loss counts from the intact layer, with any co-reactant apart. It's that of one of the better-held molecules, so a weaker one may go sooner, and the last ones later. A method that has no value for it is given r²SCAN+rVV10's in the fates. Those and the uptakes are a freshly dosed layer's, before any co-reactant. A star marks what is bound to the surface, and ·H a molecule or ligand that has taken up a hydrogen.", "rates": {"about": "Rates are by transition-state theory, from each named method's energies on r²SCAN+rVV10's structures, with a value for each temperature. The spread is the range of the methods' logarithms. rev-vdW-DF2 and optB88-vdW are close kin, so their agreement shows little. Gases are ideal, with their translation, rigid rotation, symmetry number and spin. Calculated vibrations are r²SCAN+rVV10's harmonic ones, of the whole molecule and of the surface's light atoms that it engages. A small imaginary one counts as real, and any under 50 cm⁻¹ is raised to that. Vibrations from the clean face are r²SCAN+rVV10's harmonic ones for the same sort of state without the inhibitor, so they leave out any entropy that crowding takes. Estimated vibrations come from a rule of ours, which turns a gas's rigid motions into soft vibrations and is fitted to calculated ones, so their prefactors are only typical ones. On 919 calculated states, most of them outside that fit, it misses the free energy's thermal part by 12% on average (about 13-fold in a rate at 280 °C), and by far more with bulky ligands, so it's shifted to match a like calculated state where there is one. Every site is taken to cover 0.2 nm², to match the calculated one, to ignore its neighbours and to trap each molecule that strikes it while it's empty. Desorption follows from that by detailed balance. “At once” marks a constant over kT/h, about 10¹³ s⁻¹, where this theory fails and no spread is given. A reaction's rate is how fast an unreacted site is converted for good, if that were its only reaction. A product can fall back until its by-product leaves, or until a further step uses it up, which is assumed to take a second. Only the time that a site spends unreacted is counted, unless a reaction's note says otherwise, so a rate can exceed that step's. A reaction with no barrier, whose product lies below the bound molecule, is taken straight from the gas, with no wait as that molecule, so its rate is an upper limit. A layer's group that leaves as a molecule counts as lost only once it's in the gas. An H atom that splits off an arriving molecule on a metal is assumed not to return. The rate includes the wait for a molecule, so it can't exceed the collisions, and methods that all reach that limit may still differ on the barrier. Tunnelling, other conformers and a weakly bound molecule's free gliding are left out, so the spread isn't the whole error. These are single steps on an ideal face, and not rates of growth.", "celsius": [150, 250, 350], "pressures_Pa": {"precursor": 10, "inhibitor": 100, "co-reactant": 100}}, "surfaces": {"Ru(0001)": {"is": "bare Ru(0001)", "work_function_eV": {"r²SCAN+rVV10": 5.15}}, "SiOCH": {"is": "methylated amorphous SiO₂ (a model of SiOCH), with 2.8 Si–CH₃ and 1.4 OH per nm²", "note": "This is one patch of 1.5 nm² of one glass, whose sites differ from each other and from other patches'. It has strained small rings, and hollows about 5 Å deep. Its methyls are all on top, where a real low-k film also has them inside, and often pores.", "slab's_band_edges_from_the_vacuum_eV": {"r²SCAN+rVV10": {"highest_filled": -7.73, "lowest_empty": -1.43}, "HSE06-D3(BJ)": {"highest_filled": -8.57, "lowest_empty": -1.24}}}}, "precursor_on_the_clean_surfaces": {"Ru(0001)": {"cell": "1.01 nm², 64 atoms before the gas, 3×3 k-points and 540 eV", "doubts": ["Some of these results are doubtful; see the notes after them."], "whole_molecule": {"held_by": "9 bonds between its O and the face's Ru and 1 bond between its Ru and the face's Ru", "shortest_distances_Å": {"its O to the face's Ru": 2.13, "its Ru to the face's Ru": 2.78}, "its_most_stretched_bond": "Ru–O, by 17%", "bader_charge_of_the_bound_molecule_e": -1.9, "binding_energy_eV": {"r²SCAN+rVV10": -4.76, "rev-vdW-DF2": -4.09, "optB88-vdW": -4.15, "spread": "0.67 eV (14%)"}, "vibrations": "calculated", "desorption": {"log10_prefactor_per_second_at_250_C": 16.8, "log10_rate_constant_per_second": {"r²SCAN+rVV10": [-39.2, -28.5, -21.2], "rev-vdW-DF2": [-31.1, -21.9, -15.7], "optB88-vdW": [-31.9, -22.5, -16.2], "spread": [8.1, 6.6, 5.5]}}}, "fastest_reaction_by_r²SCAN+rVV10_at_250_C": {"equation": "RuO₄ → RuO₃* + O*", "doubts": ["Some of these results are doubtful; see the notes after them."], "sort": "scission of its Ru–O bond", "lengths_at_its_top_Å": {"Ru–O, parting": 2.31}, "bader_charge_of_the_gas's_atoms_at_its_end_e": -2.4, "reaction_energy_eV": {"r²SCAN+rVV10": -5.64, "rev-vdW-DF2": -4.83, "optB88-vdW": -4.86, "spread": "0.81 eV (14%)"}, "vibrations": "calculated", "notes_on_the_results": {"doubts": ["One of its bonds parts where no saddle was located, so its saddle is that of another stage.", "Its reaction energy is that of a lower form of the product, to which no way was calculated."]}}, "notes_on_the_results": {"doubts": ["The search for poses also met a reacted state (RuO₄ → RuO₂* + O* + O*) at about -6.7 eV in r²SCAN+rVV10, below the bound molecule and every product on the surface that is given. No path to it is given, so the molecule may be held more firmly than these values and rates suggest.", "One of its paths starts from a minimum at about -5.3 eV in r²SCAN+rVV10, which lies below the bound molecule but wasn't counted as whole. A molecule that settles there is held more firmly, and may face higher barriers, than is given."]}}, "SiOCH": {"cell": "1.45 nm², 109 atoms before the gas, 1×1 k-points and 540 eV", "doubts": ["Some of these results are doubtful; see the notes after them."], "whole_molecule": {"held_by": "1 hydrogen bond between its O and the face's H", "shortest_distances_Å": {"its O to the face's H": 2.04}, "bader_charge_of_the_bound_molecule_e": -0.03, "binding_energy_eV": {"r²SCAN+rVV10": -0.6, "rev-vdW-DF2": -0.48, "optB88-vdW": -0.69, "HSE06-D3(BJ)": -0.7, "ωB97M-V": -0.58, "spread": "0.22 eV (37%)"}, "vibrations": "calculated", "desorption": {"log10_prefactor_per_second_at_250_C": 15.4, "log10_rate_constant_per_second": {"r²SCAN+rVV10": [9.5, 10.7, 11.4], "rev-vdW-DF2": [11.0, 11.9, 12.5], "optB88-vdW": [8.5, 9.8, 10.7], "HSE06-D3(BJ)": [8.4, 9.8, 10.6], "ωB97M-V": [9.8, 10.9, 11.6], "spread": [2.6, 2.1, 1.9]}}}, "fastest_reaction_by_r²SCAN+rVV10_at_250_C": {"equation": "C–H* + RuO₄ → C–(RuO₄·H)*", "doubts": ["Some of these results are doubtful; see the notes after them."], "sort": "addition of the face's C–H to two of its oxo ligands", "lengths_at_its_top_Å": {"C–H, parting": 1.49, "H–O, forming": 1.12, "O–C, forming": 2.27}, "bader_charge_of_the_gas's_atoms_at_its_end_e": -1.21, "reaction_energy_eV": {"r²SCAN+rVV10": -1.36, "rev-vdW-DF2": -1.07, "optB88-vdW": -1.23, "HSE06-D3(BJ)": -2.16, "ωB97M-V": -2.54, "spread": "1.47 eV (108%)"}, "vibrations": "calculated", "log10_prefactor_per_second_at_250_C": 11.5, "notes_on_the_results": {"doubts": ["Its reaction energy is that of a lower form of the product, to which no way was calculated."]}}, "other_reactions": [{"equation": "O–H* + RuO₄ → O–RuO₃(OH)*", "r²SCAN+rVV10": {"reaction_energy_eV": 0.54}, "notes_on_the_results": {"doubts": ["At 250 °C its product mostly falls back."]}}], "notes_on_the_results": {"doubts": ["The search for poses also met a reacted state at about -1.7 eV in r²SCAN+rVV10, below the bound molecule and every product on the surface that is given. No path to it is given, so the molecule may be held more firmly than these values and rates suggest."]}}}, "inhibitor_on_the_clean_surfaces": {"Ru(0001)": {"cell": "1.01 nm², 64 atoms before the gas, 3×3 k-points and 510 eV", "whole_molecule": {"held_by": "2 bonds between its S and the face's Ru", "shortest_distances_Å": {"its S to the face's Ru": 2.3}, "bader_charge_of_the_bound_molecule_e": -0.01, "binding_energy_eV": {"r²SCAN+rVV10": -2.08, "rev-vdW-DF2": -1.77, "optB88-vdW": -1.71, "spread": "0.37 eV (18%)"}, "vibrations": "calculated", "desorption": {"log10_prefactor_per_second_at_250_C": 18.3, "log10_rate_constant_per_second": {"r²SCAN+rVV10": [-5.8, -1.2, 1.9], "rev-vdW-DF2": [-2.1, 1.8, 4.5], "optB88-vdW": [-1.4, 2.4, 4.9], "spread": [4.4, 3.6, 3.0]}}}, "fastest_reaction_by_r²SCAN+rVV10_at_250_C": {"equation": "BuSH → SBu* + H*, by S–H scission", "sort": "scission of its S–H bond", "lengths_at_its_top_Å": {"S–H, parting": 1.4}, "bader_charge_of_the_gas's_atoms_at_its_end_e": -0.54, "reaction_energy_eV": {"r²SCAN+rVV10": -3.55, "rev-vdW-DF2": -3.14, "optB88-vdW": -3.02, "spread": "0.53 eV (15%)"}, "vibrations": "calculated", "log10_prefactor_per_second_at_250_C": 12.3}, "other_reactions": [{"equation": "BuSH → C₄H₉S* + H*, by C–H scission", "doubts": ["Some of these results are doubtful; see the notes after them."], "r²SCAN+rVV10": {"reaction_energy_eV": -2.51}, "notes_on_the_results": {"doubts": ["Its reaction energy is that of a lower form of the product, to which no way was calculated."]}}]}, "SiOCH": {"cell": "1.45 nm², 109 atoms before the gas, 1×1 k-points and 540 eV", "whole_molecule": {"held_by": "1 hydrogen bond between its S and the face's H and 1 hydrogen bond between its H and the face's O", "shortest_distances_Å": {"its S to the face's H": 2.22, "its H to the face's O": 2.27}, "bader_charge_of_the_bound_molecule_e": 0.06, "binding_energy_eV": {"r²SCAN+rVV10": -0.76, "rev-vdW-DF2": -0.75, "optB88-vdW": -0.96, "HSE06-D3(BJ)": -0.87, "ωB97M-V": -0.77, "spread": "0.21 eV (28%)"}, "vibrations": "calculated", "desorption": {"log10_prefactor_per_second_at_250_C": 16.9, "log10_rate_constant_per_second": {"r²SCAN+rVV10": [9.3, 10.8, 11.7], "rev-vdW-DF2": [9.4, 10.8, 11.8], "optB88-vdW": [6.8, 8.8, 10.1], "HSE06-D3(BJ)": [7.9, 9.6, 10.8], "ωB97M-V": [9.1, 10.6, 11.6], "spread": [2.6, 2.0, 1.7]}}}, "fastest_reaction_by_r²SCAN+rVV10_at_250_C": {"equation": "OH* + BuSH → SBu* + H₂O", "sort": "condensation of its S–H with the face's O–H group", "lengths_at_its_top_Å": {"S–H, parting": 1.76, "Si–O, parting": 1.8, "H–O, forming": 1.11, "Si–S, forming": 2.4}, "reaction_energy_with_the_by_product_in_the_gas_eV": {"r²SCAN+rVV10": 0.29, "rev-vdW-DF2": 0.25, "optB88-vdW": 0.14, "HSE06-D3(BJ)": 0.13, "ωB97M-V": 0.24, "spread": "0.16 eV (55%)"}, "desorption_barrier_of_the_by_product_eV": {"r²SCAN+rVV10": 0.32, "rev-vdW-DF2": 0.26, "optB88-vdW": 0.31, "HSE06-D3(BJ)": 0.26, "ωB97M-V": 0.28, "spread": "0.06 eV (19%)"}, "vibrations": "calculated and estimated", "log10_prefactor_per_second_at_250_C": 11.5}, "other_reactions": [{"equation": "BuSH → SBu* + H*, by S–H scission, opening one of the face's Si–O bonds", "r²SCAN+rVV10": {"reaction_energy_eV": -0.4}, "notes_on_the_results": {"doubts": ["At 250 °C its product mostly falls back."]}}]}}, "inhibitor_layers": {"Ru(0001)": {"form": "a layer of C₄H₉S from BuSH, held by S–Ru bonds (BuSH → C₄H₉S* + ½ H₂)", "molecules_in_the_cell": 9, "molecules_per_nm2": 5.7, "height_Å": 7.7, "bonds_to_the_face": {"S–Ru": {"for_each_molecule": 2.8, "mean_Å": 2.37}}, "share_of_the_face_hidden_from_above": 0.99, "widest_opening_from_above_Å": 0.2, "widest_opening_with_one_missing_Å": 2.3, "energy_of_adding_the_first_eV": {"r²SCAN+rVV10": -2.93, "rev-vdW-DF2": -2.64, "optB88-vdW": -2.6, "spread": "0.33 eV (11%)"}, "loss_by_heat": {"equation": "C₄H₉S* → C₄H₉* + S*", "doubts": ["Some of these results are doubtful; see the notes after them."], "reaction_energy_eV": {"r²SCAN+rVV10": 0.16, "rev-vdW-DF2": 0.11, "optB88-vdW": 0.09, "spread": "0.07 eV (44%)"}, "vibrations": "calculated and estimated", "log10_rate_of_crossing_its_top_per_molecule_per_second": {"r²SCAN+rVV10": [4.7, 6.3, 7.4], "rev-vdW-DF2": [5.4, 6.8, 7.8], "optB88-vdW": [5.0, 6.5, 7.6], "spread": [0.7, 0.5, 0.4]}, "notes_on_the_results": {"doubts": ["By r²SCAN+rVV10 at 250 °C its product mostly falls back, so its rate of crossing is an upper limit on its decomposing by this path.", "In C₄H₉S* → C₄H₉* + S* nothing was followed to the gas. Its products were reached by no joined path, and may still lie far above their lowest places. So the molecule may decompose nearly as fast as it crosses that top.", "Its reaction energy is that of a lower form of the product, to which no way was calculated.", "The layer is crowded, in that its weakest molecule gains 1.0 eV less than a lone one in r²SCAN+rVV10. Any one molecule's loss can relieve that, so a fast loss may only thin the layer.", "Some states of C₄H₉S* → C₄H₈ + SH* were found at another of the layer's molecules than its first path, so the atoms that are listed for those may be a bystander's."]}}, "loss_by_H₂": {"equation": "C₄H₉S* + H₂ → BuSH + H*", "doubts": ["Some of these results are doubtful; see the notes after them."], "note": "In r²SCAN+rVV10 its top is crossed far faster than this, and the rate is set by the escape of what leaves.", "reaction_energy_with_the_by_product_adsorbed_eV": {"r²SCAN+rVV10": 0.46, "rev-vdW-DF2": 0.58, "optB88-vdW": 0.65, "spread": "0.19 eV (41%)"}, "reaction_energy_with_the_by_product_in_the_gas_eV": {"r²SCAN+rVV10": 1.57, "rev-vdW-DF2": 1.49, "optB88-vdW": 1.74, "spread": "0.25 eV (16%)"}, "vibrations": "calculated", "log10_rate_per_molecule_per_second": {"r²SCAN+rVV10": [-9.5, -5.2, -2.9], "rev-vdW-DF2": [-7.8, -4.5, -2.4], "optB88-vdW": [-10.8, -6.9, -4.3], "spread": [3.0, 2.4, 1.9]}, "notes_on_the_results": {"doubts": ["Another proposed path, which might be lower, came to nothing in DFT.", "A stretch of its way has no located saddle, and a higher one may lie there.", "Its saddle is very loose, or another motion's.", "This is of H₂'s binding. No bound state of the whole molecule was found.", "The layer is crowded, in that its weakest molecule gains 1.0 eV less than a lone one in r²SCAN+rVV10. Any one molecule's loss can relieve that, so a fast loss may only thin the layer."]}}}, "SiOCH": {"no_layer": "No layer was built, since by r²SCAN+rVV10 the whole molecule leaves within a second even at 100 °C, and no reaction that was found would leave a lasting product within an hour at 1 kPa and up to 400 °C."}}, "precursor_on_a_full_layer": {"Ru(0001)": {"note": "These take the layer as given, though r²SCAN+rVV10 doesn't show it to stay at 150 or 250 or 350 °C.", "doubts": ["Some of these results are doubtful; see the notes after them."], "whole_molecule": {"held_by": "the charge that it has traded with the surface, with no bond or hydrogen bond, going by distances", "shortest_distances_Å": {"its O to an inhibitor's H": 2.22}, "height_of_its_Ru_above_the_undisturbed_layer's_highest_heavy_atom_Å": 0.6, "bader_charge_of_the_bound_molecule_e": -0.7, "binding_energy_eV": {"r²SCAN+rVV10": -1.23, "rev-vdW-DF2": -0.99, "optB88-vdW": -1.19, "spread": "0.24 eV (20%)"}, "vibrations": "estimated", "desorption": {"log10_prefactor_per_second_at_250_C": 15.4, "log10_rate_constant_per_second": {"r²SCAN+rVV10": [2.1, 4.6, 6.3], "rev-vdW-DF2": [4.9, 7.0, 8.3], "optB88-vdW": [2.5, 5.0, 6.7], "spread": [2.8, 2.4, 2.0]}}}, "fastest_reaction_by_r²SCAN+rVV10_at_250_C": {"equation": "[C₄H₈S]H* + RuO₄ → [C₄H₈S]ORuO₂(OH)*, where the inhibitor's group is in square brackets", "sort": "an attack at a C–H bond of the inhibitor's, whose carbon is bonded to C", "lengths_at_its_top_Å": {"C–H, parting": 1.75, "H–O, forming": 1.01, "C–O, forming": 2.4}, "reaction_energy_eV": {"r²SCAN+rVV10": -1.82, "rev-vdW-DF2": -1.45, "optB88-vdW": -1.62, "spread": "0.37 eV (20%)"}, "vibrations": "estimated", "log10_prefactor_per_second_at_250_C": 10.9}, "note_on_the_rates": "They take the molecule to wait as the bound ion, whose coverage isn't known. An empty site's rate, which is an upper limit, has a log10 of -2.1 at 250 °C in r²SCAN+rVV10.", "notes_on_the_results": {"doubts": ["The whole precursor binds more strongly once it has entered between the inhibitors, which is listed as a reaction.", "The bound precursor is partly or wholly an ion, with no bond to the face or the layer. Such ions repel, so this binding holds only for about one to a cell, and doesn't show that they would fill the sites. No hybrid checked that transfer of charge, which semilocal functionals tend to overstate."]}}}, "comparison": {"about": "These are calculated steps on ideal slabs, and no forecast of whether or where a film grows, even where the methods agree. A rule that we built on such steps called 22 of 50 published cases of selective deposition rightly (44%), where always saying “no selectivity” gets 25. What follows comes from the same states as the rates above. The precursor's uptake is how often an empty site gains it for at least a second. Where the bound molecule stays that long, every collision is assumed to count, less any that a calculated saddle before that state turns back. Otherwise it's the collisions times the chance of its likeliest reaction that leaves its central atom there. It has a range where a product can fall back or carry that atom off, or where the whole molecule, if it ignored its neighbours, would fill most sites but leaves within a second, as the further step that uses that state up takes a second or no time. Where r²SCAN+rVV10 has a by-product leave within that second, its calculated exit is the further step, and gives no range. By our own criterion the inhibitor stays where a lone molecule takes the layer's form within 100 s at 100 Pa, and then can't return to the gas within a second. A form that loses an H to a metal, or an acidic one to a bare metallic nitride's N or a metal's adsorbed O (whose hop to the metal is assumed), stays instead unless it's over 0.2 eV uphill in free energy, with that H adsorbed or gone as H₂ at 0.1 Pa, and always where we lack the H's energy. The layer is then taken to be complete, unless heat removes one of its molecules, or takes one over the top of a scission on a metal (other than a β hydrogen's), within a second, which may only thin it, and the precursor then has no rate. Nor has it where a form that wouldn't last crosses such a top, or loses one of two fragments other than H, sooner than it returns to the gas. Otherwise, where no form stays the surface is taken to be clean, though a few molecules may still break there, and where only another form does, whose layer wasn't calculated, the precursor has no rate. A layer is full by our own cut-off on what a further molecule gains, and a missing molecule's site is as it was before the inhibitor came. Further bonds, cross-links and reactions of a molecule's leftover ligands are left out, and only a few sorts of loss were searched. A form that has given off a by-product is assumed not to return, though on a hydroxylated oxide it might, by taking a neighbouring OH's proton.", "the_inhibitor's_fate": {"Ru(0001)": {"r²SCAN+rVV10": ["thins or decomposes", "thins or decomposes", "thins or decomposes"], "rev-vdW-DF2": ["thins or decomposes", "thins or decomposes", "thins or decomposes"], "optB88-vdW": ["thins or decomposes", "thins or decomposes", "thins or decomposes"]}, "SiOCH": {"r²SCAN+rVV10": ["reacts too slowly to stay", "reacts too slowly to stay", "reacts too slowly to stay"], "rev-vdW-DF2": ["reacts too slowly to stay", "reacts too slowly to stay", "reacts too slowly to stay"], "optB88-vdW": ["reacts too slowly to stay", "reacts too slowly to stay", "reacts too slowly to stay"], "HSE06-D3(BJ)": ["reacts too slowly to stay", "reacts too slowly to stay", "reacts too slowly to stay"], "ωB97M-V": ["reacts too slowly to stay", "reacts too slowly to stay", "reacts too slowly to stay"]}}, "log10_of_the_precursor's_uptake_on_Ru(0001)_over_that_on_SiOCH": {"without the inhibitor": {"r²SCAN+rVV10": [13.2, 11.5, 10.2], "rev-vdW-DF2": [13.8, 11.9, 10.6], "optB88-vdW": [12.0, 10.5, 9.5], "spread": [1.8, 1.4, 1.1]}}, "at_250_C": {"the inhibitor": "By r²SCAN+rVV10, on Ru(0001) the inhibitor thins or decomposes, and on SiOCH it reacts too slowly to stay. On Ru(0001) heat breaks up a better-held molecule of the layer in very roughly 10^-6 s (C₄H₉S* → C₄H₉* + S*, +0.2 eV), though its fragments may rejoin. What that leaves can differ from the calculated gap.", "without the inhibitor": "By r²SCAN+rVV10, on Ru(0001) the precursor binds by 4.8 eV and stays, and is assumed to be taken up at every collision, which is an upper limit, as any barrier on its way in is left out. On SiOCH the precursor is taken up by reacting (C–H* + RuO₄ → C–(RuO₄·H)*), at about 10^-7 s⁻¹. On SiOCH a reaction whose path wasn't found could be faster. Its calculated uptake is at least tenfold faster on Ru(0001) by all 3 methods."}}, "run_times": {"about": "Measured hours of all the calculations that this pair draws on, most of which other records share. A card is a GPU.", "programs": ["dft", "dft", "PET-MAD-S 1.6.0", "dft-python", "simple-dftd3 1.7"], "r²SCAN+rVV10": {"core_hours": 2120.49}, "rev-vdW-DF2": {"core_hours": 232.76}, "optB88-vdW": {"core_hours": 286.97}, "HSE06-D3(BJ)": {"core_hours": 0.11, "card_hours": 0.09}, "ωB97M-V": {"core_hours": 0.31, "card_hours": 0.18}, "searches, and other runs": {"core_hours": 730.79, "card_hours": 0.22}}}